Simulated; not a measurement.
{"formula": "YSc3O6", "space_group": "P2_1/m", "property": "relaxed structure and formation energy", "method": {"name": "r²SCAN", "program": "dft", "known_error": "On oxides and halides in our tests, it missed measured formation enthalpies by 0.07 eV per atom and volumes by 1% on average. Its competing phases and elements may have used one too. Put on one zero, their energies agreed within 0.13 meV per atom in nine of ten, but about one magnetic run in fifty ended in another state."}, "notes": ["A learned potential took the relaxation's first steps, and DFT finished it. No distortion of lower symmetry was looked for, except any that an order of spins or orbitals brings, so the crystal may be unstable against one.", "The hull is built from a list of measured and predicted phases of these elements, in the same method. Most of those were relaxed by a learned potential and then loosely by DFT, which in a few left the potential's cell as it was.", "In our tests the cohesive energies of 22 transition metals missed by 0.4 eV per atom on average, and a compound carries its elements' errors in proportion.", "A label such as Sc1 counts that element's sites, in the structure's order.", "The formation energy is relative to hcp Y (ferromagnetic in r²SCAN, unlike the real metal; the moments lower that metal by about 40 meV per Y atom), hcp Sc (ferromagnetic in r²SCAN, unlike the real metal; the moments lower that metal by about 40 meV per Sc atom) and O₂ molecules.", "Our list of phases has no other structure of this formula, so none was compared.", "The gap in r²SCAN is typically 20 to 30% too narrow, by our tests."], "structure": {"cell": {"a": 8.65, "b": 3.183, "c": 8.791, "beta": 108.04}, "sites": [["Y", "2e", 0.0567, 0.25, 0.1948], ["Sc", "2e", 0.1676, 0.25, 0.5907], ["Sc", "2e", 0.4519, 0.25, 0.3308], ["Sc", "2e", 0.677, 0.25, 0.0091], ["O", "2e", 0.1179, 0.25, 0.9559], ["O", "2e", 0.3975, 0.25, 0.5584], ["O", "2e", 0.465, 0.25, 0.102], ["O", "2e", 0.7219, 0.25, 0.7703], ["O", "2e", 0.7949, 0.25, 0.2573], ["O", "2e", 0.9243, 0.25, 0.5924]], "relaxed_in": "r²SCAN", "before_relaxation": {"source": "a calculated one from the Alexandria database", "space_group": "P2_1/m", "cell": {"a": 8.731, "b": 3.21, "c": 8.86, "beta": 108.08}, "sites": [["Y", "2e", 0.0566, 0.25, 0.1947], ["Sc", "2e", 0.1676, 0.25, 0.5912], ["Sc", "2e", 0.4518, 0.25, 0.3309], ["Sc", "2e", 0.6769, 0.25, 0.0087], ["O", "2e", 0.1176, 0.25, 0.9557], ["O", "2e", 0.3978, 0.25, 0.5591], ["O", "2e", 0.4644, 0.25, 0.1018], ["O", "2e", 0.722, 0.25, 0.7701], ["O", "2e", 0.7944, 0.25, 0.257], ["O", "2e", 0.9244, 0.25, 0.5924]]}}, "values": {"formation_energy_eV_per_atom": -3.82, "energy_above_hull_meV_per_atom": 42, "cohesive_energy_eV_per_atom": 7.15, "band_gap_eV": 3.19, "gap_is_direct": true, "least_direct_gap_eV": 3.19, "density_g_per_cm3": 4.61, "volume_Å3_per_atom": 11.51, "magnetic_order": "none", "dimensions_of_bonding": 3, "is_polar": false, "nearest_neighbours_Å": {"Sc–O": 2.04, "Y–O": 2.31}, "neighbours": {"Y": "8 O at 2.31 to 2.49 Å", "Sc1 and Sc2": "6 O at 2.04 to 2.23 Å [ScO₆ octahedron, angles 81 to 104°]", "Sc3": "7 O at 2.06 to 2.33 Å", "O1": "3 Y (2 at 2.31 and 1 at 2.32 Å) and 2 Sc at 2.33 Å", "O2 and O3": "4 Sc at 2.05 to 2.23 Å", "O4 and O6": "3 Sc at 2.11 to 2.25 Å and 2 Y at 2.42 to 2.44 Å", "O5": "3 Sc (2 at 2.04 and 1 at 2.10 Å) and 1 Y at 2.49 Å"}, "shortest_distances_of_other_pairs_Å": {"Y–Sc": 3.18, "Y–Y": 3.18, "Sc–Sc": 3.18}, "lowest_mixture_of_other_formulas": [{"formula": "Sc2O3", "space_group": "Ia-3", "share_of_atoms": 0.667, "formation_energy_eV_per_atom": -3.857, "structure_is_from": "the Materials Project"}, {"formula": "Y3ScO6", "space_group": "R-3", "share_of_atoms": 0.333, "formation_energy_eV_per_atom": -3.873, "structure_is_by_analogy": true}], "energy_above_that_mixture_meV_per_atom": 42}, "notes_on_the_results": {"notes": ["Through its 8 O, Y shares faces with 2 Y and 1 Sc, edges with 2 Y and 6 Sc, and corners with 6 Sc. Through its 6 O, Sc1 shares edges with 3 Y and 4 Sc, and corners with 2 Y and 5 Sc (Sc–O–Sc 115 to 127°). Through its 6 O, Sc2 shares edges with 1 Y and 6 Sc, and corners with 2 Y and 4 Sc (Sc–O–Sc 115 to 131°). Through its 7 O, Sc3 shares a face with 1 Y, edges with 2 Y and 6 Sc, and corners with 2 Y and 3 Sc.", "The relaxed crystal is itself among the listed phases, one from Alexandria.", "No moments survive from a start with parallel spins.", "The band gap is direct, at Γ."]}, "run_times": {"relaxation_and_ground_state": ["The learned potential PET-MAD, first guess at the structure, which DFT may not use (20 atoms): 9 s on 4 vCPUs (AMD EPYC).", "r²SCAN single point, 2 runs (20 atoms): 11 s (48 k-points, spin-polarised) and 32 s (180 k-points) on 4 vCPUs.", "r²SCAN relaxation (20 atoms, 48 k-points, 6 steps): 20 s on 4 vCPUs (Intel Xeon 6975P-C).", "r²SCAN single point with band energies, 2 runs (20 atoms, 48 k-points): 7 s (bands at 5 k-points) and 36 s (bands at 98 k-points) on 4 vCPUs.", "Together these used 7.7 vCPU-minutes."]}}